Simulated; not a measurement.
{"material": "NiAl(110) on Ti-ended TiB₂(0001) (aluminium diboride structure)", "family": "metal films on borides", "design": {"metal": "NiAl(110)", "substrate": "TiB2(0001):Ti"}, "interface": "NiAl(110) on Ti-ended TiB₂(0001) (aluminium diboride structure)", "metal_structure": "caesium chloride", "model": "A clean film on a clean face, at 0 K. It is strained to a common cell with at least six of its atoms to a layer, and never to a smaller one or a multiple of that, even where the two lattices match, so it usually meets the face at many different sites. The work of adhesion is the work to part them, or twice the metal's surface energy if that is less. The contact angle follows from it by the Young–Dupré equation.", "method": "r²SCAN+rVV10 with PAW at 450 eV, in the DFT code. The learned potential PET-MAD searched for the face's reconstruction and the film's placing, and DFT relaxed the lowest that it found, with the ceramic's lower half held and the film's outer layers rigid. There is no dipole correction. Each material's crystal and surface energy, and an insulator's band edges, were calculated once beforehand, and aren't among this design's timed runs.", "check_against_measurements": {"summary": "The work of adhesion was compared with published wetting, mostly read at second hand (Samsonov 1973, Passerone 2006 and 2007, and others). Nearly all is of liquid drops, whose works were divided by 0.78, the median ratio of the liquids' measured tensions to the calculated surface energies. On 18 pairs, changes were 1.21 J/m² off, against 1.36 for predicting none. All 18 were calculated to wet fully, though 13 were measured at over 90°, perhaps on oxidised faces. Each value is then twice the metal's surface energy, whatever the substrate. With one disputed pair, Cu on TiB₂, the method is no better than predicting no change. The height is unchecked. Those pairs are all on TiB₂, ZrB₂ and HfB₂, so the other borides are unchecked, as are films of Sb, Bi and compounds.", "properties": {"work of adhesion": {"bar": "missed, with an error in a change of 1.21 J/m² where at most 0.45 was allowed, and 55% of signs right where 80% were needed", "least_change_taken_as_resolved": "1.3 J/m²"}}}, "warnings": ["The film is perfectly ordered, and none of its elements is let gather at a face. Its contact angle is only formal."], "caution": "Some of these results are doubtful; see the notes after them.", "work_of_adhesion_J_per_m2": 4.0, "work_to_part_J_per_m2": 4.32, "work_to_part_before_sides_relax_J_per_m2": 4.73, "work_to_part_by_PET_MAD_J_per_m2": 3.9, "given_back_as_sides_relax_J_per_m2": {"film": 0.38, "ceramic": 0.02}, "contact_angle_degrees": 0, "metal_surface_energy_J_per_m2": 2.0, "ceramic_surface_energy_mean_of_both_faces_J_per_m2": 4.68, "first_layer_above_highest_ceramic_atom_angstrom": 2.22, "first_layer_to_nearest_ceramic_atom": {"Al–Ti": {"least_angstrom": 2.63, "mean_angstrom": 2.69, "film_atoms": 8, "film_atoms_near_the_least": 8, "near_means_within_angstrom": 0.35}, "Al–B": {"least_angstrom": 3.85, "mean_angstrom": 3.97, "film_atoms": 8, "film_atoms_near_the_least": 8, "near_means_within_angstrom": 0.35}, "Ni–Ti": {"least_angstrom": 2.43, "mean_angstrom": 2.54, "film_atoms": 8, "film_atoms_near_the_least": 8, "near_means_within_angstrom": 0.35}, "Ni–B": {"least_angstrom": 3.74, "mean_angstrom": 3.88, "film_atoms": 8, "film_atoms_near_the_least": 7, "near_means_within_angstrom": 0.35}}, "in_the_top_angstrom_of_a_cell_of_the_bare_face": "1 Ti", "area_angstrom2": 87.0, "film_principal_strains": [0.0024, -0.06], "angle_as_laid_between_film_shortest_in_plane_bond_and_face_shortest_repeat_degrees": 7.6, "k_mesh": [3, 3, 1], "crystals": ["NiAl is indexed in Pm-3m, with a = 2.857 Å, as DFT relaxed it. It started from the Crystallography Open Database's entry 9008802, which PET-MAD relaxed first."], "structure_relaxed_by_PET_MAD": {"cell_angstrom": [[6.045, 5.235, 0.0], [-7.556, 7.853, 0.0], [0.0, 0.0, 27.457]], "elements": ["Ti", "Ti", "Ti", "Ti", "Ti", "Ti", "Ti", "Ti", "Ti", "Ti", "Ti", "B", "B", "B", "B", "B", "B", "B", "B", "B", "B", "B", "B", "B", "B", "B", "B", "B", "B", "B", "B", "B", "B", "Ti", "Ti", "Ti", "Ti", "Ti", "Ti", "Ti", "Ti", "Ti", "Ti", "Ti", "B", "B", "B", "B", "B", "B", "B", "B", "B", "B", "B", "B", "B", "B", "B", "B", "B", "B", "B", "B", "B", "B", "Ti", "Ti", "Ti", "Ti", "Ti", "Ti", "Ti", "Ti", "Ti", "Ti", "Ti", "B", "B", "B", "B", "B", "B", "B", "B", "B", "B", "B", "B", "B", "B", "B", "B", "B", "B", "B", "B", "B", "B", "Al", "Al", "Al", "Al", "Al", "Al", "Al", "Al", "Ni", "Ni", "Ni", "Ni", "Ni", "Ni", "Ni", "Ni", "Al", "Al", "Al", "Al", "Al", "Al", "Al", "Al", "Ni", "Ni", "Ni", "Ni", "Ni", "Ni", "Ni", "Ni", "Al", "Al", "Al", "Al", "Al", "Al", "Al", "Al", "Ni", "Ni", "Ni", "Ni", "Ni", "Ni", "Ni", "Ni", "Al", "Al", "Al", "Al", "Al", "Al", "Al", "Al", "Ni", "Ni", "Ni", "Ni", "Ni", "Ni", "Ni", "Ni"], "positions_angstrom": [[-4.549, 7.839, 13.442], [-3.033, 10.446, 13.458], [-2.99, 5.246, 13.436], [-1.554, 7.894, 13.408], [0.051, 10.422, 13.411], [-1.459, 2.65, 13.404], [-0.077, 5.267, 13.419], [1.522, 7.875, 13.453], [-7.464, 7.82, 13.431], [1.469, 2.597, 13.41], [3.008, 5.238, 13.569], [-4.522, 6.1, 11.864], [-3.036, 8.73, 11.854], [-3.013, 3.49, 11.878], [-1.515, 6.122, 11.859], [0.005, 8.729, 11.862], [4.538, 6.098, 11.914], [0.001, 3.499, 11.865], [1.512, 6.116, 11.908], [-1.509, 11.331, 11.884], [-6.038, 8.717, 11.861], [3.015, 3.498, 11.901], [-3.03, 6.987, 11.863], [-1.514, 9.596, 11.866], [-1.513, 4.372, 11.854], [-0.001, 6.994, 11.879], [1.528, 9.593, 11.854], [0.004, 1.736, 11.869], [1.508, 4.374, 11.904], [3.032, 6.975, 11.901], [-6.037, 6.965, 11.866], [-4.54, 9.599, 11.88], [4.535, 4.358, 11.918], [-4.536, 7.853, 10.258], [-3.027, 10.477, 10.27], [-3.02, 5.236, 10.256], [-1.512, 7.857, 10.259], [0.002, 10.469, 10.26], [-1.511, 2.612, 10.267], [0.006, 5.242, 10.268], [1.517, 7.848, 10.268], [-0.004, -0.005, 10.272], [1.513, 2.623, 10.267], [3.024, 5.236, 10.286], [-4.534, 6.108, 8.652], [-3.022, 8.725, 8.652], [-3.022, 3.49, 8.652], [-1.511, 6.108, 8.652], [0.0, 8.725, 8.652], [4.534, 6.108, 8.652], [0.0, 3.49, 8.652], [1.511, 6.108, 8.652], [-1.511, 11.343, 8.652], [-6.045, 8.725, 8.652], [3.022, 3.49, 8.652], [-3.022, 6.98, 8.652], [-1.511, 9.598, 8.652], [-1.511, 4.363, 8.652], [0.0, 6.98, 8.652], [1.511, 9.598, 8.652], [0.0, 1.745, 8.652], [1.511, 4.363, 8.652], [3.023, 6.98, 8.652], [-6.045, 6.98, 8.652], [-4.534, 9.598, 8.652], [4.534, 4.363, 8.652], [-4.534, 7.853, 6.996], [-3.022, 10.47, 6.996], [-3.022, 5.235, 6.996], [-1.511, 7.853, 6.996], [0.0, 10.47, 6.996], [-1.511, 2.618, 6.996], [0.0, 5.235, 6.996], [1.511, 7.853, 6.996], [0.0, 0.0, 6.996], [1.511, 2.618, 6.996], [3.022, 5.235, 6.996], [-4.534, 6.108, 5.5], [-3.022, 8.725, 5.5], [-3.022, 3.49, 5.5], [-1.511, 6.108, 5.5], [0.0, 8.725, 5.5], [4.534, 6.108, 5.5], [0.0, 3.49, 5.5], [1.511, 6.108, 5.5], [-1.511, 11.343, 5.5], [-6.045, 8.725, 5.5], [3.022, 3.49, 5.5], [-3.022, 6.98, 5.5], [-1.511, 9.598, 5.5], [-1.511, 4.363, 5.5], [0.0, 6.98, 5.5], [1.511, 9.598, 5.5], [0.0, 1.745, 5.5], [1.511, 4.363, 5.5], [3.023, 6.98, 5.5], [-6.045, 6.98, 5.5], [-4.534, 9.598, 5.5], [4.534, 4.363, 5.5], [3.485, 7.461, 15.803], [6.766, 10.015, 15.893], [1.712, 9.47, 15.743], [4.758, 11.961, 15.795], [-0.115, 11.553, 15.812], [2.921, 14.044, 15.742], [-2.113, 13.479, 15.939], [1.146, 16.039, 15.796], [6.077, 7.819, 15.583], [3.095, 5.2, 16.049], [4.264, 9.663, 15.65], [1.077, 7.069, 15.756], [2.318, 11.761, 15.604], [-0.702, 9.135, 15.653], [0.359, 13.849, 15.659], [-2.471, 11.197, 15.742], [5.149, 8.79, 17.82], [2.092, 6.203, 17.923], [3.256, 10.759, 17.785], [0.225, 8.153, 17.822], [1.385, 12.741, 17.791], [-1.631, 10.108, 17.822], [-0.513, 14.71, 17.831], [-3.495, 12.053, 17.932], [4.546, 6.532, 17.936], [7.647, 9.114, 17.924], [2.676, 8.493, 17.87], [5.707, 11.082, 17.884], [0.81, 10.44, 17.859], [3.831, 13.056, 17.854], [-1.061, 12.41, 17.902], [1.958, 15.004, 17.87], [3.643, 7.494, 19.936], [6.665, 10.111, 19.936], [1.754, 9.457, 19.936], [4.776, 12.074, 19.936], [-0.135, 11.42, 19.936], [2.887, 14.038, 19.936], [-2.024, 13.383, 19.936], [0.998, 16.001, 19.936], [6.099, 7.821, 19.936], [3.076, 5.203, 19.936], [4.21, 9.784, 19.936], [1.187, 7.166, 19.936], [2.32, 11.747, 19.936], [-0.702, 9.13, 19.936], [0.431, 13.71, 19.936], [-2.591, 11.093, 19.936], [5.154, 8.802, 21.957], [2.132, 6.185, 21.957], [3.265, 10.766, 21.957], [0.242, 8.148, 21.957], [1.376, 12.729, 21.957], [-1.647, 10.111, 21.957], [-0.513, 14.692, 21.957], [-3.536, 12.074, 21.957], [4.587, 6.512, 21.957], [7.61, 9.13, 21.957], [2.698, 8.475, 21.957], [5.721, 11.093, 21.957], [0.809, 10.438, 21.957], [3.832, 13.056, 21.957], [-1.08, 12.402, 21.957], [1.943, 15.019, 21.957]]}, "structure_relaxed_by_DFT": {"cell_angstrom": [[6.045, 5.235, 0.0], [-7.556, 7.853, 0.0], [0.0, 0.0, 27.457]], "elements": ["Ti", "Ti", "Ti", "Ti", "Ti", "Ti", "Ti", "Ti", "Ti", "Ti", "Ti", "B", "B", "B", "B", "B", "B", "B", "B", "B", "B", "B", "B", "B", "B", "B", "B", "B", "B", "B", "B", "B", "B", "Ti", "Ti", "Ti", "Ti", "Ti", "Ti", "Ti", "Ti", "Ti", "Ti", "Ti", "B", "B", "B", "B", "B", "B", "B", "B", "B", "B", "B", "B", "B", "B", "B", "B", "B", "B", "B", "B", "B", "B", "Ti", "Ti", "Ti", "Ti", "Ti", "Ti", "Ti", "Ti", "Ti", "Ti", "Ti", "B", "B", "B", "B", "B", "B", "B", "B", "B", "B", "B", "B", "B", "B", "B", "B", "B", "B", "B", "B", "B", "B", "Al", "Al", "Al", "Al", "Al", "Al", "Al", "Al", "Ni", "Ni", "Ni", "Ni", "Ni", "Ni", "Ni", "Ni", "Al", "Al", "Al", "Al", "Al", "Al", "Al", "Al", "Ni", "Ni", "Ni", "Ni", "Ni", "Ni", "Ni", "Ni", "Al", "Al", "Al", "Al", "Al", "Al", "Al", "Al", "Ni", "Ni", "Ni", "Ni", "Ni", "Ni", "Ni", "Ni", "Al", "Al", "Al", "Al", "Al", "Al", "Al", "Al", "Ni", "Ni", "Ni", "Ni", "Ni", "Ni", "Ni", "Ni"], "positions_angstrom": [[-4.541, 7.832, 13.428], [-3.026, 10.458, 13.442], [-3.001, 5.251, 13.425], [-1.542, 7.879, 13.402], [0.035, 10.435, 13.404], [-1.469, 2.655, 13.399], [-0.06, 5.24, 13.411], [1.512, 7.859, 13.439], [-7.494, 7.845, 13.418], [1.474, 2.581, 13.405], [3.012, 5.234, 13.503], [-4.527, 6.1, 11.871], [-3.028, 8.727, 11.873], [-3.018, 3.486, 11.884], [-1.513, 6.114, 11.871], [0.003, 8.724, 11.878], [4.535, 6.101, 11.916], [0.002, 3.493, 11.867], [1.511, 6.108, 11.91], [-1.51, 11.337, 11.891], [-6.04, 8.717, 11.87], [3.02, 3.492, 11.905], [-3.026, 6.984, 11.869], [-1.514, 9.597, 11.88], [-1.514, 4.367, 11.864], [-0.0, 6.984, 11.886], [1.52, 9.593, 11.872], [0.001, 1.738, 11.869], [1.51, 4.366, 11.912], [3.026, 6.975, 11.904], [-6.04, 6.97, 11.877], [-4.536, 9.599, 11.886], [4.534, 4.36, 11.916], [-4.534, 7.85, 10.264], [-3.026, 10.476, 10.276], [-3.022, 5.236, 10.262], [-1.511, 7.854, 10.265], [0.001, 10.468, 10.266], [-1.514, 2.614, 10.27], [0.007, 5.238, 10.272], [1.516, 7.846, 10.274], [-0.006, -0.005, 10.275], [1.515, 2.619, 10.27], [3.024, 5.234, 10.289], [-4.534, 6.108, 8.652], [-3.022, 8.725, 8.652], [-3.022, 3.49, 8.652], [-1.511, 6.108, 8.652], [0.0, 8.725, 8.652], [4.534, 6.108, 8.652], [0.0, 3.49, 8.652], [1.511, 6.108, 8.652], [-1.511, 11.343, 8.652], [-6.045, 8.725, 8.652], [3.022, 3.49, 8.652], [-3.022, 6.98, 8.652], [-1.511, 9.598, 8.652], [-1.511, 4.363, 8.652], [0.0, 6.98, 8.652], [1.511, 9.598, 8.652], [0.0, 1.745, 8.652], [1.511, 4.363, 8.652], [3.023, 6.98, 8.652], [-6.045, 6.98, 8.652], [-4.534, 9.598, 8.652], [4.534, 4.363, 8.652], [-4.534, 7.853, 6.996], [-3.022, 10.47, 6.996], [-3.022, 5.235, 6.996], [-1.511, 7.853, 6.996], [0.0, 10.47, 6.996], [-1.511, 2.618, 6.996], [0.0, 5.235, 6.996], [1.511, 7.853, 6.996], [0.0, 0.0, 6.996], [1.511, 2.618, 6.996], [3.022, 5.235, 6.996], [-4.534, 6.108, 5.5], [-3.022, 8.725, 5.5], [-3.022, 3.49, 5.5], [-1.511, 6.108, 5.5], [0.0, 8.725, 5.5], [4.534, 6.108, 5.5], [0.0, 3.49, 5.5], [1.511, 6.108, 5.5], [-1.511, 11.343, 5.5], [-6.045, 8.725, 5.5], [3.022, 3.49, 5.5], [-3.022, 6.98, 5.5], [-1.511, 9.598, 5.5], [-1.511, 4.363, 5.5], [0.0, 6.98, 5.5], [1.511, 9.598, 5.5], [0.0, 1.745, 5.5], [1.511, 4.363, 5.5], [3.023, 6.98, 5.5], [-6.045, 6.98, 5.5], [-4.534, 9.598, 5.5], [4.534, 4.363, 5.5], [3.488, 7.476, 15.8], [6.74, 10.006, 15.893], [1.7, 9.471, 15.721], [4.752, 11.957, 15.78], [-0.122, 11.552, 15.799], [2.924, 14.041, 15.718], [-2.098, 13.49, 15.933], [1.133, 16.024, 15.792], [6.069, 7.823, 15.507], [3.088, 5.202, 15.936], [4.238, 9.671, 15.599], [1.069, 7.054, 15.696], [2.309, 11.761, 15.555], [-0.708, 9.135, 15.595], [0.369, 13.842, 15.6], [-2.481, 11.209, 15.7], [5.142, 8.792, 17.774], [2.098, 6.202, 17.867], [3.247, 10.763, 17.744], [0.224, 8.155, 17.772], [1.387, 12.745, 17.749], [-1.634, 10.112, 17.775], [-0.509, 14.716, 17.782], [-3.509, 12.064, 17.876], [4.544, 6.536, 17.919], [7.643, 9.118, 17.907], [2.669, 8.497, 17.851], [5.704, 11.087, 17.878], [0.799, 10.444, 17.845], [3.835, 13.06, 17.84], [-1.068, 12.415, 17.893], [1.963, 15.011, 17.847], [3.64, 7.498, 19.904], [6.663, 10.116, 19.904], [1.752, 9.462, 19.904], [4.774, 12.079, 19.904], [-0.138, 11.425, 19.904], [2.885, 14.042, 19.904], [-2.027, 13.388, 19.904], [0.996, 16.006, 19.904], [6.096, 7.826, 19.904], [3.074, 5.208, 19.904], [4.207, 9.789, 19.904], [1.185, 7.171, 19.904], [2.318, 11.752, 19.904], [-0.704, 9.134, 19.904], [0.429, 13.715, 19.904], [-2.593, 11.098, 19.904], [5.152, 8.807, 21.924], [2.129, 6.19, 21.924], [3.263, 10.77, 21.924], [0.24, 8.153, 21.924], [1.374, 12.734, 21.924], [-1.649, 10.116, 21.924], [-0.515, 14.697, 21.924], [-3.538, 12.079, 21.924], [4.585, 6.517, 21.924], [7.608, 9.134, 21.924], [2.696, 8.48, 21.924], [5.718, 11.098, 21.924], [0.807, 10.443, 21.924], [3.83, 13.061, 21.924], [-1.082, 12.406, 21.924], [1.94, 15.024, 21.924]]}, "work_of_adhesion_is_capped": "The calculated work to part is larger than the metal's own work of cohesion, so the work of adhesion is the latter. The work to part is the interface's, and a margin of under about 0.1 J/m² doesn't settle which would break first.", "notes_on_the_results": {"known_limit": "The work to part is the strained film's, while the metal's surface energy is the unstrained one. The contact angle, the cap on the work of adhesion and any interface energy therefore mix the two, and may be biased where the strain changes the film's area by over 5%, as it does in this cell. The size of that bias wasn't calculated. "}, "run_times": ["search of a film's placings with PET-MAD (163 atoms): 125 s on 16 vCPUs (AMD EPYC).", "r²SCAN+rVV10 relaxation of a slab, 5 runs (64 to 163 atoms): 30 to 297 s each on 16 vCPUs (AMD EPYC, Intel Xeon)."]}